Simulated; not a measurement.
{"formula": "Rh", "space_group": "Fm-3m", "property": "the elastic constants, and the bulk, shear and Young's moduli", "method": {"name": "small strains, starting from the crystal as relaxed in optB86b-vdW", "program": "VASP 6.6.1", "run_in": "optB86b-vdW", "as_run": ["VASP strained the relaxed crystal, in optB86b-vdW."], "in_general": "The cell is strained slightly along each independent direction, its atoms are relaxed, and the elastic constants are read from the stresses, in the ground state's own method and magnetic order. The moduli are Hill's means for a dense polycrystal at 0 K. They say how a perfect crystal gives at first, and nothing of when it yields or breaks. Our DFT code, VASP or ABINIT gives the forces and stresses, and our own scripts fit the constants to them. Outside our DFT code they also relax the atoms, and they correct VASP's stress for its cutoff."}, "notes": ["VASP strained the relaxed crystal, in optB86b-vdW."], "values": {"bulk_modulus_in_GPa": 278, "shear_modulus_in_GPa": 162, "Young's_modulus_in_GPa": 406}, "structure": {"cell": {"a": 3.806}, "sites": [["Rh", "4a", 0, 0, 0]], "relaxed_in": "optB86b-vdW", "starting_structure": "a measured one from the Crystallography Open Database"}, "notes_on_the_results": {"notes": ["Elastic constants in GPa (atoms relaxed under strains of about 2%): C₁₁ = 439, C₁₂ = 197, C₄₄ = 196.", "A polycrystal, by Hill's mean: bulk modulus 278 GPa, shear modulus 162 GPa, Young's modulus 406 GPa, Poisson's ratio 0.26."]}, "run_times": {"this_calculation": ["The learned potential PET-OMat, finite-difference Hessian to precondition DFT's relaxation, 2 runs (1 atom): 1 to 2 s each on 4 vCPUs (Intel Xeon).", "VASP, optB86b-vdW relaxation in a fixed cell for the elastic constants, 2 runs (1 atom, 30×30×30 k-mesh, 1 step): 94 s to 1.9 min each on 16 vCPUs (AMD EPYC).", "Together these used 56 vCPU-minutes."]}}